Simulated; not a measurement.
{"formula": "CaPdF4", "space_group": "I4/mcm", "property": "electric field gradients and quadrupole couplings", "method": {"name": "r²SCAN", "program": "dft", "known_error": "In our tests on 74 crystals, 83 quadrupole couplings of various elements lay typically 10% from the measured ones, and within 25% four times in five, though small ones can be far off."}, "notes": ["The gradients are for atoms at rest. Vzz is the tensor's principal value of largest size. A coupling is the size of eQVzz/h, for the isotope's tabulated quadrupole moment Q (Stone, IAEA, INDC(NDS)-0833, 2021).", "The remaining notes are on the crystal's structure and ground state.", "In our tests on compounds of Rh, Ir, Pd, Pt or Au with oxygen or a halogen, the gap in r²SCAN was typically 30 to 50% narrower than HSE06's, which may itself be too wide."], "caution": "The crystal's structure or ground state is in some doubt; see the notes after the results.", "structure": {"cell": {"a": 5.529, "c": 10.527}, "sites": [["Ca", "4a", 0, 0, 0.25], ["Pd", "4d", 0, 0.5, 0], ["F", "16l", 0.1766, 0.6766, 0.136]], "relaxed_in": "r²SCAN", "starting_structure": "a calculated one from the Materials Project"}, "values": {"sites": {"Ca": {"Vzz_1e21_V_per_m2": 2.14, "asymmetry": 0.0, "Vzz_axis": "along c", "isotope": "43Ca", "quadrupole_coupling_size_MHz": 2.11, "highest_NQR_line_MHz": 0.453}, "Pd": {"Vzz_1e21_V_per_m2": null}, "F": {"Vzz_1e21_V_per_m2": 12.6, "asymmetry": 0.32}}}, "ground_state": {"method": "r²SCAN", "program": "dft", "energy_above_hull_meV_per_atom": 8, "magnetic_order": "none"}, "notes_on_the_results": {"notes": ["In 10²¹ V/m², Vzz comes out as −35.6 (asymmetry 0.07) at Pd. That isn't given as a value, since it's what is left of large parts that cancel, on which our codes have disagreed.", "The remaining notes are on the crystal's structure and ground state.", "Learned potentials relaxed some other structures of this formula and put them higher, and DFT didn't calculate them, so one may still be lower."]}, "run_times": {"this_property": ["r²SCAN single point with electric field gradients (12 atoms, 245 k-points): 3 s on 4 vCPUs (AMD EPYC)."]}}